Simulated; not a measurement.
{"formula": "NiPdPt", "space_group": "Cmcm", "property": "optical response and colour of a metal", "method": {"name": "r²SCAN", "program": "dft", "known_error": "In our tests on 21 metals, its reflectance near 633 nm missed the measured one by 4 percentage points in the median, but by 19 to 28 in copper, TiN and AuAl₂, and in an earlier test by 38 in VN."}, "notes": ["The spectrum is that of independent particles, without local fields or spin–orbit coupling. The free electrons' damping isn't calculated, but taken as 0.1 eV. The transitions between bands are smeared by 0.1 eV, and their lifetimes, which would smooth peaks and dips, are left out.", "A reflectance is a flat surface's at normal incidence, and the colour is that of its mirror reflection in daylight. They and ε are means over polarisations. The film is free-standing and has that mean ε, and the sunlight is AM1.5G. The sphere is far smaller than the wavelength, and a value for a range is a mean over photon energy.", "These are the figures of the magnetic order that is given, and can change much with that order. The plasma energy and colour can be far off if the moments are false.", "The lowest plasmon is taken as the first energy at which ε₁ rises through zero with an ε₂ under 2, or under 5 if that zero is sharp. The strongest peak of energy loss can lie far higher. Over 8 eV ε₁ often grazes zero, so the plasmon can be many eV wide, and another zero could have counted. Its energy hasn't been tested against measurement.", "The remaining notes are on the crystal's structure and ground state.", "r²SCAN can give a metal moments that are too large, or that the real one lacks, and can choose the wrong order."], "values": {"unscreened_plasma_energy_of_free_electrons_eV": 5.33, "least_unscreened_plasma_energy_over_polarisations_eV": 4.46, "polarisation_of_plasmon_and_onset": "along a", "lowest_plasmon_eV": 23.93, "interband_onset_eV": null, "reflectance_percent": {"450 nm": 64, "550 nm": 67, "633 nm": 70, "650 nm": 71}, "permittivity_at_633_nm": {"ε1": -15, "ε2": 23}, "interband_ε2": {"0.5 eV": 94, "0.75 eV": 72, "1 eV": 57, "1.25 eV": 48, "1.5 eV": 38, "2 eV": 22, "3 eV": 13, "5 eV": 4.6}, "plasmonic_quality_−ε1/ε2_at_633_nm": 0.64, "colour_CIELAB": {"L*": 86, "a*": 1, "b*": 3, "C*": 3}, "sunlight_absorbed_by_an_opaque_piece_percent": 29, "daylight_through_a_10_nm_film_percent": 19, "width_of_hyperbolic_range_eV": 0.0, "absorption_of_a_small_sphere_in_water_um2_per_um3": {"400 to 700 nm": 14, "700 to 1350 nm": 2.9}, "mean_interband_ε2_from_800_to_2500_nm": 60}, "structure": {"cell": {"a": 2.706, "b": 15.435, "c": 3.99}, "sites": [["Ni", "4c", 0, 0.0455, 0.25], ["Pd", "4c", 0, 0.2058, 0.25], ["Pt", "4c", 0, 0.3924, 0.25]], "relaxed_in": "r²SCAN", "starting_structure": "a calculated one from the Alexandria database"}, "ground_state": {"method": "r²SCAN", "program": "dft", "energy_above_hull_meV_per_atom": 46, "magnetic_order": "ferromagnetic"}, "notes_on_the_results": {"notes": ["The free electrons' plasma energy is 5.33 eV (6.5 along a, 4.5 along b and 4.9 along c). The plasmon is given for light polarised along a, where the crystal conducts best. That polarisation's ε₁ first rises through zero at 7.42 eV, but with an ε₂ of 3.3 that is too damped to count as a plasmon. With such a loss a zero counts only if its width is under a fifth of its energy, and this one's width is 5.59 eV. The lowest zero that is sharp, or has little loss, is the plasmon at 23.93 eV.", "For light polarised along a, the ε₂ of the transitions between bands is already over 1 at 0.3 eV, the lowest energy that is looked at, so no onset is given. A clear window, in which it stays under 1 just above the plasmon, is looked for only where the plasmon lies under 5 eV.", "At 633 nm, depending on the polarisation, it reflects 72% along a, 67% along b and 72% along c, a contrast of 5 points.", "The absorption of a small sphere of it in water has no strong, clear peak between 0.5 and 5 eV, but rises to 113 μm² per μm³ by 5 eV. The sphere's plasmon needs ε₁ near −3.5 and a small ε₂.", "From 7.17 eV to 7.42 eV, ε₁ is negative for one polarisation and positive for another, and that is the widest of several such stretches. But to count as hyperbolic it has to be larger in size than ε₂ in both, and no such range is 0.05 eV wide. Within that stretch it comes nearest at 7.29 eV, where ε is −0.06 + 3.5i along a, −0.08 + 2.8i along b and 0.09 + 3.0i along c."]}, "run_times": {"this_property": ["r²SCAN single point with independent-particle optics (6 atoms, 1,188 k-points, 594-point k-mesh for the optics, 115 bands, k·p interpolation between the k-points, spin-polarised): 94 s on 16 vCPUs (AMD EPYC)."]}}